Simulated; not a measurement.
{"formula": "C8H9NO6", "space_group": "P-1", "property": "electric field gradients and quadrupole couplings", "method": {"name": "r²SCAN+rVV10", "program": "dft", "known_error": "In our tests on 74 crystals, 83 quadrupole couplings of various elements lay typically 10% from the measured ones, and within 25% four times in five, though small ones can be far off."}, "notes": ["The gradients are for atoms at rest. Vzz is the tensor's principal value of largest size. A coupling is the size of eQVzz/h, for the isotope's tabulated quadrupole moment Q (Stone, IAEA, INDC(NDS)-0833, 2021). A site's number counts its element's sites in the structure's order.", "Our tests had no ²H, and no ¹⁴N in a molecule. Where water or a CH₃, NH₃ or NH₄ group turns, a measured coupling is an average, and can be far smaller.", "The remaining notes are on the crystal's structure and ground state.", "In a crystal of molecules, the gap in r²SCAN+rVV10 was typically 35 to 45% narrower than by G₀W₀ in our tests."], "caution": "Some of these results are doubtful; see the notes after them.", "structure": {"cell": {"a": 5.784, "b": 6.619, "c": 12.403, "alpha": 75.63, "beta": 80.53, "gamma": 68.13}, "sites": [["C", "2i", 0.0166, 0.2907, 0.359], ["C", "2i", 0.0348, 0.4801, 0.2816], ["C", "2i", 0.146, 0.2109, 0.453], ["C", "2i", 0.184, 0.766, 0.9588], ["C", "2i", 0.1855, 0.5817, 0.3019], ["C", "2i", 0.302, 0.3174, 0.4727], ["C", "2i", 0.4315, 0.964, 0.811], ["C", "2i", 0.4419, 0.7587, 0.9035], ["H", "2i", 0.0668, 0.4534, 0.7923], ["H", "2i", 0.1007, 0.7922, 0.6573], ["H", "2i", 0.1278, 0.2364, 0.0701], ["H", "2i", 0.1374, 0.0646, 0.5136], ["H", "2i", 0.2125, 0.7274, 0.2472], ["H", "2i", 0.3811, 0.0869, 0.6541], ["H", "2i", 0.4212, 0.5832, 0.4095], ["H", "2i", 0.4852, 0.1958, 0.9545], ["H", "2i", 0.5169, 0.6142, 0.864], ["O", "2i", 0.0368, 0.7642, 0.8893], ["O", "2i", 0.1309, 0.7701, 0.0571], ["O", "2i", 0.361, 0.9573, 0.7177], ["O", "2i", 0.3967, 0.2701, 0.0167], ["O", "2i", 0.429, 0.2565, 0.5572], ["O", "2i", 0.4942, 0.1121, 0.825], ["N", "2i", 0.3145, 0.4993, 0.394]], "relaxed_in": "r²SCAN+rVV10", "starting_structure": "a measured one from the Crystallography Open Database"}, "values": {"sites": {"C1": {"Vzz_1e21_V_per_m2": 4.09, "asymmetry": 0.03}, "C2": {"Vzz_1e21_V_per_m2": 2.38, "asymmetry": 0.24}, "C3": {"Vzz_1e21_V_per_m2": 1.81, "asymmetry": 0.55}, "C4": {"Vzz_1e21_V_per_m2": 3.55, "asymmetry": 0.7}, "C5": {"Vzz_1e21_V_per_m2": -3.6, "asymmetry": 0.65}, "C6": {"Vzz_1e21_V_per_m2": -2.67, "asymmetry": 0.85}, "C7": {"Vzz_1e21_V_per_m2": 3.7, "asymmetry": 0.64}, "C8": {"Vzz_1e21_V_per_m2": 3.27, "asymmetry": 0.38}, "H1": {"Vzz_1e21_V_per_m2": 2.9, "asymmetry": 0.06, "isotope": "2H", "quadrupole_coupling_size_MHz": 0.201, "highest_NQR_line_MHz": 0.154}, "H2": {"Vzz_1e21_V_per_m2": 2.76, "asymmetry": 0.05, "isotope": "2H", "quadrupole_coupling_size_MHz": 0.191, "highest_NQR_line_MHz": 0.145}, "H3": {"Vzz_1e21_V_per_m2": 2.65, "asymmetry": 0.16, "isotope": "2H", "quadrupole_coupling_size_MHz": 0.183, "highest_NQR_line_MHz": 0.145}, "H4": {"Vzz_1e21_V_per_m2": 2.95, "asymmetry": 0.09, "isotope": "2H", "quadrupole_coupling_size_MHz": 0.204, "highest_NQR_line_MHz": 0.158}, "H5": {"Vzz_1e21_V_per_m2": 2.74, "asymmetry": 0.07, "isotope": "2H", "quadrupole_coupling_size_MHz": 0.19, "highest_NQR_line_MHz": 0.145}, "H6": {"Vzz_1e21_V_per_m2": 1.67, "asymmetry": 0.21, "isotope": "2H", "quadrupole_coupling_size_MHz": 0.115, "highest_NQR_line_MHz": 0.093}, "H7": {"Vzz_1e21_V_per_m2": 2.49, "asymmetry": 0.2, "isotope": "2H", "quadrupole_coupling_size_MHz": 0.172, "highest_NQR_line_MHz": 0.138}, "H8": {"Vzz_1e21_V_per_m2": 3.28, "asymmetry": 0.14, "isotope": "2H", "quadrupole_coupling_size_MHz": 0.226, "highest_NQR_line_MHz": 0.178}, "H9": {"Vzz_1e21_V_per_m2": 2.6, "asymmetry": 0.07, "isotope": "2H", "quadrupole_coupling_size_MHz": 0.18, "highest_NQR_line_MHz": 0.138}, "O1": {"Vzz_1e21_V_per_m2": 12.9, "asymmetry": 0.28, "isotope": "17O", "quadrupole_coupling_size_MHz": 8.0, "highest_NQR_line_MHz": 2.36}, "O2": {"Vzz_1e21_V_per_m2": -13.7, "asymmetry": 0.09, "isotope": "17O", "quadrupole_coupling_size_MHz": 8.46, "highest_NQR_line_MHz": 2.53}, "O3": {"Vzz_1e21_V_per_m2": 12.2, "asymmetry": 0.16, "isotope": "17O", "quadrupole_coupling_size_MHz": 7.57, "highest_NQR_line_MHz": 2.26}, "O4": {"Vzz_1e21_V_per_m2": 16.2, "asymmetry": 0.99, "isotope": "17O", "quadrupole_coupling_size_MHz": 10.0, "highest_NQR_line_MHz": 2.66}, "O5": {"Vzz_1e21_V_per_m2": 12.3, "asymmetry": 0.61, "isotope": "17O", "quadrupole_coupling_size_MHz": 7.64, "highest_NQR_line_MHz": 2.16}, "O6": {"Vzz_1e21_V_per_m2": -13.8, "asymmetry": 0.18, "isotope": "17O", "quadrupole_coupling_size_MHz": 8.54, "highest_NQR_line_MHz": 2.55}, "N": {"Vzz_1e21_V_per_m2": -3.17, "asymmetry": 0.87, "Vzz_axis": "at 89° to the line to its nearest atom, an H", "isotope": "14N", "quadrupole_coupling_size_MHz": 1.56, "highest_NQR_line_MHz": 1.52}}}, "ground_state": {"method": "r²SCAN+rVV10", "program": "dft", "energy_above_hull_meV_per_atom": 171, "magnetic_order": "none"}, "notes_on_the_results": {"notes": ["By Löwdin's projections, N's p orbital along the axis of Vzz holds 1.45 electrons, and the two across it 1.26 each on average. These counts move charge from anions to cations, so they compare only between sites with like neighbours, and to about 0.03 electron. In our tests an imbalance of under 0.2 electron followed the gradient poorly.", "Where the asymmetry is near 1, Vzz's sign and axis say little.", "The remaining notes are on the crystal's structure and ground state.", "Its volume ends 8% smaller than in the measured structure from which it began. The calculation leaves out thermal and zero-point expansion."]}, "run_times": {"this_property": ["r²SCAN+rVV10 single point with electric field gradients (48 atoms, 120 k-points): 21 s on 16 vCPUs (AMD EPYC).", "r²SCAN+rVV10 single point (48 atoms, 120 k-points): 31 s on 16 vCPUs (AMD EPYC).", "Together these used 14 vCPU-minutes."]}}